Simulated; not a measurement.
{"property": "core-level binding energies and their shifts (XPS)", "surface": "Si(100)-(2×1), with one F on each dimer atom", "species": "Zr(NMe2)4 (tetrakis(dimethylamido)zirconium), adsorbed whole. Its Zr is bonded to 1 F of the surface; 1 of its N is bonded to 1 Si of the surface.", "structure_from": "r²SCAN+rVV10 in our DFT code relaxed it, after a search with a learned potential. It's a structure in which the adsorbate stays whole, but not the lowest. In that functional it lies at -1.53 eV from the clean slab and the free adsorbate.", "series": ["Core levels after adsorption of compounds of Zr on Si(100)-(2×1), with one F on each dimer atom, changing the ligands", "Core levels after adsorption of the compounds M(NMe2)4 on Si(100)-(2×1), with one F on each dimer atom, changing the central atom M", "Core levels after adsorption of Zr(NMe2)4 on Si(100), changing how the surface is ended"], "slab": "The slab was cut from the bulk crystal, with 7 atomic layers and an H-capped back. The lowest 2 layers and their H are held. Here its cell has 56 Si, 40 H, 8 F, Zr, 8 C and 4 N in all, on 1.18 nm², which makes 0.85 of the added species per nm².", "definition": "A binding energy is the energy that takes one electron out of that atom's core shell, with the other electrons relaxed and the nuclei held, as in the main line of an X-ray photoelectron spectrum (XPS). It counts from the clean face's vacuum level, with the substrate's own lines held where they are on the clean face, as spectra are aligned in practice. A measured spectrum counts from the sample's Fermi level, and so lies several eV lower, so it's the distances between the lines here, the substrate's included, that compare with one. A shift is this line less the other, so that a positive one is a higher binding energy. Its initial-state part is the change in the depth of the shell's Kohn–Sham level without a hole, and its final-state part is the rest, which is negative where the hole is better screened. Satellites, multiplets and vibrations are left out.", "method": "Plane-wave PAW DFT in VASP 6.6.1, in r²SCAN, HSE06 and PBEsol, all on that one structure, with a cutoff of 450 eV, real-space projectors, Gaussian smearing of 0.05 eV, a shifted 2×2 mesh, and the Coulomb kernel cut off across the vacuum. The PAW files are Si_GW, H, F, Zr_sv, C and N_GW. Each energy is the difference of two self-consistent total energies, with and without the hole (ΔSCF). The hole is spherical and has no spin, and the rest of the core is frozen. The runs have no spin. The electron leaves the slab. Our own classical correction turns the thin slab, with a hole in every cell, into a thick solid with one hole. It treats the hole as a charge in a layered dielectric (after Komsa and Pasquarello, Phys. Rev. Lett. 110, 095505, 2013), whose permittivity is the slab's own answer to a field in r²SCAN. With a hole the bands' fillings are held, with few or no empty bands, so VASP's warnings of too few bands and of their order are expected. The energy is minimised until a step gains under 3 meV, or for at most 16 steps (twice, if those still gain over 30), in PBEsol from the ground state's orbitals, and then in each other functional from the last one's. That aims at the state which grows out of the ground state, though where the hole pulls an empty level down, electrons can drift into it. HSE06 took one point of that mesh, plus r²SCAN's change from there to the whole mesh. Charges are Bader's, from critic2, and count the hole's own. They're only a rough guide to a shift, since a hole makes its atom's basin swell, and the border between two atoms of one element moves easily. So a species' gain of Bader electrons overstates what the hole draws from the slab, most of all where its atom is bonded to the surface. A bond here is a distance within about 0.4 Å of the sum of two covalent radii.", "scale": "The calculation gives only differences, so each functional is made to match one measured line of each element, which no shift depends on: Zr 3d5/2 at 178.8 eV from the Fermi level in zirconium (as given by the X-Ray Data Booklet), with HSE06 made to match r²SCAN on ZrCl4 gas instead; N 1s at 405.52 eV in NH3 gas (as given by Jana and Herbert, 2023); C 1s at 290.84 eV in CH4 gas (as given by Wang and Chong, 2025); Si 2p3/2 at 107.1 eV in SiH4 gas (our estimate from the 107.3 eV that Ozaki et al., 2016 give for Si 2p, which we take for the doublet's centre); F 1s at 694.31 eV in HF gas (as given by Beach, 1985). ", "known_errors": "Our lab check was on bare and ended faces of Si, Ge, diamond and SiC, small organic molecules on Si and Ge, and bare III–V faces. r²SCAN missed 31 measured shifts between two lines of one element in one sample by 0.12 eV on average, or 25% of their mean size (HSE06 by 0.12 eV and PBEsol by 0.14 eV), and by 0.6 at most, and had the right sign in 24 of the 25 of 0.2 eV or more. It missed 6 distances between lines of unlike elements by 0.17 eV on average, or 0.06% (HSE06 by 0.16 eV and PBEsol by 0.24 eV), and by 0.3 at most. In a change of those from one species or surface to another it missed by 0.23 eV, or 25% of the changes' mean size. That met our own marks. It had no case like this one, with such a species on this sort of substrate, so these values' errors may be larger. A transition metal's own line in a compound is less sure: r²SCAN missed 6 measured shifts of Ti, Cr, Fe and Co between gases by 0.45 eV on average, or 18% (HSE06 by 0.30 eV). The scale of Zr is set in a metallic crystal, and carries over to other materials less well. On such scales r²SCAN's binding energies of gases were off from measurements by -0.1 to +0.1 eV for Sn, -1.2 to -0.3 eV for Ti, -1.1 to -0.3 eV for Cr, +0.3 to +0.4 eV for Fe and +0.2 to +0.9 eV for Co (at most 0.3%), and no other element was tested. A distance between such a line and another element's has that error too, and shifts between like compounds should be surer. On the molecules by which we chose the PAW files, r²SCAN's shifts differed on average from those of all-electron PySCF, whose whole core relaxes, by 0.05 eV for Zr (2%; 4 molecules; 0.05 eV in the final-state part alone), 0.04 eV for N (1%; 8 molecules; 0.02 eV in the final-state part alone), 0.05 eV for C (1%; 10 molecules; 0.03 eV in the final-state part alone), 0.18 eV for Si (7%; 6 molecules; 0.11 eV in the final-state part alone) and 0.03 eV for F (3%; 8 molecules; 0.01 eV in the final-state part alone). In tests on a few insulators and semiconductors, a line moved by 0.03 eV on average and 0.16 at most with the holes twice as far apart, at the same coverage (21 holes, in PBEsol); by 0.03 eV on average and 0.10 at most with a thicker slab (9 holes, in PBEsol); by 0.01 eV on average and 0.08 at most with a finer k-mesh (15 holes, in PBEsol); by 0.03 eV on average and 0.13 at most with a cutoff of 600 eV and exact projectors (9 holes, in r²SCAN). No shift of a surface species from a free molecule was checked against measurements, and such a one also has the error of the face's vacuum level. The lines are for this coverage, and include the field of the species in the other cells. In three PBEsol tests outside metals, a quarter of the coverage moved a line by 0.14 to 0.37 eV, or 14 to 27% of the species' change to the vacuum level. A line also depends on its structure: bonds 0.02 Å shorter moved one molecule's Hf 4f by 0.22 eV.", "substrate": {"about": "Its own lines are of a hole on one atom near the clean slab's middle, which is only 6 Å under its outermost atoms, moved by their initial-state shifts to the mean of that element's atoms there.", "binding_energy_eV": {"Si 2p3/2": {"r²SCAN": 105.54, "HSE06": 105.72, "PBEsol": 105.63}}, "standard_deviation_of_those_atoms'_levels_in_r²SCAN_eV": {"Si": 0.11}, "electronic_permittivity_in_the_slab's_middle_in_r²SCAN": 11.3, "change_of_the_vacuum_level_from_the_clean_face's_in_r²SCAN_eV": -1.48}, "lines": [{"line": "Zr 3d5/2", "atom": "Zr1", "which_is": "Zr in Zr(NMe2)4, bonded to 4 N, and to F of the surface", "atoms_like_it_with_itself": 1, "bond_lengths_ang": {"N": [2.0, 2.03, 2.07, 2.42], "surface F": [2.27]}, "height_over_the_clean_face's_outermost_heavy_atom_ang": 2.1, "binding_energy_eV": {"r²SCAN": 186.44, "HSE06": 186.44, "PBEsol": 186.11}, "shifts": [{"from": "free Zr(NMe2)4's Zr bonded to 4 N", "eV": {"r²SCAN": 1.23, "HSE06": 1.22, "PBEsol": 1.18}, "initial-state_part_in_r²SCAN_eV": 2.24, "final-state_part_in_r²SCAN_eV": -1.01}], "in_r²SCAN": {"bader_charge_without_and_with_the_hole_e": [2.36, 2.28], "species'_gain_of_bader_electrons_with_the_hole": 0.15, "correction_for_the_hole's_images_already_included_eV": 3.37}}, {"line": "N 1s", "atom": "N2", "which_is": "N in Zr(NMe2)4, bonded to 2 C and Zr, and to Si of the surface", "atoms_like_it_with_itself": 1, "bond_lengths_ang": {"C": [1.47, 1.48], "Zr": [2.42], "surface Si": [1.83]}, "height_over_the_clean_face's_outermost_heavy_atom_ang": 0.4, "binding_energy_eV": {"r²SCAN": 404.99, "HSE06": 405.11, "PBEsol": 405.06}, "shifts": [{"from": "free Zr(NMe2)4's N bonded to 2 C and Zr", "eV": {"r²SCAN": 2.15, "HSE06": 2.23, "PBEsol": 2.05}, "initial-state_part_in_r²SCAN_eV": 3.55, "final-state_part_in_r²SCAN_eV": -1.4}], "in_r²SCAN": {"bader_charge_without_and_with_the_hole_e": [-1.49, -1.32], "species'_gain_of_bader_electrons_with_the_hole": 0.22, "correction_for_the_hole's_images_already_included_eV": 3.0}}, {"line": "C 1s", "atom": "C3", "which_is": "C in Zr(NMe2)4, bonded to 3 H and N", "atoms_like_it_with_itself": 6, "bond_lengths_ang": {"H": [1.09, 1.1, 1.1], "N": [1.44]}, "height_over_the_clean_face's_outermost_heavy_atom_ang": 4.3, "binding_energy_eV": {"r²SCAN": 291.53, "HSE06": 291.53, "PBEsol": 291.48}, "shifts": [{"from": "free Zr(NMe2)4's C bonded to 3 H and N (the mean of 8 such atoms, at 290.89 eV in r²SCAN, which lie from 290.81 to 290.98)", "eV": {"r²SCAN": 0.63, "HSE06": 0.62, "PBEsol": 0.62}, "initial-state_part_in_r²SCAN_eV": 1.48, "final-state_part_in_r²SCAN_eV": -0.85}], "in_r²SCAN": {"bader_charge_without_and_with_the_hole_e": [0.37, -0.73], "species'_gain_of_bader_electrons_with_the_hole": 0.1, "range_of_the_like_atoms'_initial-state_shifts_from_this_one_eV": [-0.08, 0.38], "correction_for_the_hole's_images_already_included_eV": 3.59}}, {"line": "C 1s", "atom": "C4", "which_is": "C in Zr(NMe2)4, bonded to 3 H and N", "atoms_like_it_with_itself": 2, "bond_lengths_ang": {"H": [1.09, 1.09, 1.09], "N": [1.47]}, "height_over_the_clean_face's_outermost_heavy_atom_ang": 0.3, "binding_energy_eV": {"r²SCAN": 291.52, "HSE06": 291.59, "PBEsol": 291.4}, "shifts": [{"from": "free Zr(NMe2)4's C bonded to 3 H and N (the mean of 8 such atoms, at 290.89 eV in r²SCAN, which lie from 290.81 to 290.98)", "eV": {"r²SCAN": 0.63, "HSE06": 0.67, "PBEsol": 0.54}, "initial-state_part_in_r²SCAN_eV": 2.21, "final-state_part_in_r²SCAN_eV": -1.58}], "in_r²SCAN": {"bader_charge_without_and_with_the_hole_e": [0.27, -0.77], "species'_gain_of_bader_electrons_with_the_hole": 0.15, "range_of_the_like_atoms'_initial-state_shifts_from_this_one_eV": [0.0, 0.33], "correction_for_the_hole's_images_already_included_eV": 3.0}}, {"line": "N 1s", "atom": "N5", "which_is": "N in Zr(NMe2)4, bonded to 2 C and Zr", "atoms_like_it_with_itself": 3, "bond_lengths_ang": {"C": [1.45, 1.45], "Zr": [2.07]}, "height_over_the_clean_face's_outermost_heavy_atom_ang": 3.4, "binding_energy_eV": {"r²SCAN": 403.62, "HSE06": 403.63, "PBEsol": 403.79}, "shifts": [{"from": "free Zr(NMe2)4's N bonded to 2 C and Zr", "eV": {"r²SCAN": 0.78, "HSE06": 0.75, "PBEsol": 0.77}, "initial-state_part_in_r²SCAN_eV": 1.77, "final-state_part_in_r²SCAN_eV": -0.99}], "in_r²SCAN": {"bader_charge_without_and_with_the_hole_e": [-1.29, -1.21], "species'_gain_of_bader_electrons_with_the_hole": 0.14, "range_of_the_like_atoms'_initial-state_shifts_from_this_one_eV": [-0.04, 0.14], "correction_for_the_hole's_images_already_included_eV": 3.45}}, {"line": "Si 2p3/2", "atom": "Si6", "which_is": "surface Si bonded to F and 3 Si, and to N of the species", "atoms_like_it_with_itself": 1, "bond_lengths_ang": {"F": [1.95], "Si": [2.39, 2.41, 2.51], "species N": [1.83]}, "height_over_the_clean_face's_outermost_heavy_atom_ang": -1.2, "binding_energy_eV": {"r²SCAN": 106.69, "HSE06": 106.92, "PBEsol": 106.65}, "shifts": [{"from": "the substrate's own line", "eV": {"r²SCAN": 1.15, "HSE06": 1.2, "PBEsol": 1.02}, "initial-state_part_in_r²SCAN_eV": 0.87, "final-state_part_in_r²SCAN_eV": 0.28}], "in_r²SCAN": {"bader_charge_without_and_with_the_hole_e": [1.22, 0.1], "correction_for_the_hole's_images_already_included_eV": 2.77}}, {"line": "F 1s", "atom": "F7", "which_is": "surface F bonded to Si, and to Zr of the species", "atoms_like_it_with_itself": 1, "bond_lengths_ang": {"Si": [1.95], "species Zr": [2.27]}, "height_over_the_clean_face's_outermost_heavy_atom_ang": 0.1, "binding_energy_eV": {"r²SCAN": 690.57, "HSE06": 690.49, "PBEsol": 690.49}, "in_r²SCAN": {"bader_charge_without_and_with_the_hole_e": [-0.86, -0.09], "correction_for_the_hole's_images_already_included_eV": 2.96}}], "agreement_of_the_functionals": {"shifts_whose_sign_they_agree_on": 6, "shifts_whose_sign_they_disagree_on": 0, "their_mean_span": "0.10 eV, or 9% of the shifts' mean size"}, "clean_face's_top_atoms'_binding_energies_in_r²SCAN_eV": ["F bonded to Si, 0.0 Å deep: 691.65", "Si bonded to F and 3 Si, 1.5 Å deep: 106.64", "Si bonded to 4 Si, 2.7 Å deep: 105.44"], "structure": {"about": "In Å, with z along the outward normal. The atoms with lines are numbered, and the rest of the species and the slab's nearest atoms follow.", "cell_ang": [[10.872, 0.0, 0.0], [0.0, 10.872, 0.0], [0.0, 0.0, 26.0]], "atoms": ["Zr1 0.00 0.00 0.00", "N2 0.98 1.37 -1.74", "C3 1.77 -1.57 2.18", "C4 0.48 2.75 -1.83", "N5 0.23 1.57 1.32", "Si6 0.97 0.38 -3.29", "F7 0.38 -0.98 -2.01", "C 0.68 -2.81 0.44", "N 0.89 -1.50 1.03", "H 1.60 -3.24 0.02", "H 0.28 -3.52 1.18", "H -0.05 -2.76 -0.37", "H 1.38 -2.27 2.93", "H 1.86 -0.59 2.65", "H 2.78 -1.92 1.90", "C 2.34 1.31 -1.15", "H 1.16 3.42 -2.35", "H -0.48 2.75 -2.34", "H 0.33 3.14 -0.82", "H 2.53 0.34 -0.68", "H 2.46 2.11 -0.42", "H 3.14 1.44 -1.90", "C -2.92 -1.17 0.70", "N -1.99 -0.25 0.09", "C -2.61 0.71 -0.80", "H -2.37 -1.89 1.31", "H -3.50 -1.71 -0.06", "H -3.62 -0.63 1.35", "H -1.86 1.40 -1.22", "H -3.11 0.21 -1.65", "H -3.36 1.33 -0.29", "C -0.86 2.43 1.78", "C 1.47 2.02 1.92", "H -1.81 2.10 1.36", "H -0.94 2.41 2.87", "H -0.70 3.48 1.49", "H 2.30 1.37 1.66", "H 1.74 3.05 1.62", "H 1.40 2.02 3.02", "F -2.44 -6.93 -2.10", "F 3.43 3.82 -2.22", "Si -0.81 -0.35 -4.70", "Si 2.77 -1.20 -3.59", "F 5.65 1.27 -2.11", "F -2.22 -2.06 -2.12", "F 0.36 -4.40 -2.16", "Si 1.85 2.23 -4.74", "F 3.27 -1.67 -2.13", "Si 3.69 3.31 -3.74", "Si 5.38 1.60 -3.68", "Si -1.74 -2.25 -3.65", "Si -2.77 -6.57 -3.65", "Si -0.01 -3.93 -3.66", "Si -0.92 -5.73 -4.85"]}, "run_times": ["the ground state of a slab in VASP, in PBEsol and then r²SCAN, with its answer to a field (117 atoms): 711 s on 16 vCPUs (Intel Xeon).", "the ground state of a slab in VASP, in PBEsol and then r²SCAN and then HSE06 (117 atoms): 750 s on 16 vCPUs (Intel Xeon).", "a core hole of a slab in VASP, in PBEsol and then r²SCAN, 7 runs (117 atoms): 320 to 570 s each on 16 vCPUs (AMD EPYC, Intel Xeon).", "a core hole of a slab in VASP, in PBEsol and then r²SCAN and then HSE06, 7 runs (117 atoms): 548 to 725 s each on 16 vCPUs (AMD EPYC, Intel Xeon)."]}